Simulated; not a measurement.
{"molecule": "ZrMe3", "what": "The cross section and rate for the ionisation of trimethylzirconium by electrons, with its polarisability, in the gas", "formula": "C3H9Zr", "ligands": {"Me": "methyl"}, "about": "Each species is calculated as one molecule in vacuum, in its lowest form found. Molecules are chosen to fill series, and some have never been made.", "series": ["The ions of MMe3, in the gas", "The ions of ZrX3, in the gas", "The ions of ZrCp₃₋ₙMeₙ, in the gas", "The ions of ZrMeₙ, in the gas", "The ions of ZrMe₃₋ₙFₙ, in the gas", "The ions of ZrMe₃₋ₙClₙ, in the gas"], "method": {"structure": "The lowest form found of the neutral, a doublet, from starts that the learned potential OrbMol-v2 proposed. It was relaxed in ωB97X-D3(BJ), in PySCF.", "cross_section": "The binary-encounter-Bethe (BEB) model of Kim and Rudd (Phys. Rev. A 50, 3954), a formula with no fitted constant, on the binding and kinetic energies of Hartree–Fock orbitals from PySCF 2.15.1. Those are in def2-TZVP. The level with the largest share (99%) of the orbital that ωB97X-D3(BJ)'s ion lacks is moved to ωB97M-V's vertical ionisation energy, as is any that lies above that, and the others keep Hartree–Fock's energies, which are often too deep. The rates depend strongly on those levels, so they're rougher than the peak. It's the total over all the ions that a collision gives, but leaves out excitation followed by autoionisation. Orbitals of like energies are listed together. Atoms beyond Ne have that basis uncontracted, and SBKJC core potentials, after Huo and Kim (Chem. Phys. Lett. 319, 576). Ionisation from those cores is left out.", "on_G₀W₀'s_levels": "The same sum, on ωB97X-D3(BJ)'s orbitals in that basis, with their binding energies from PySCF's G₀W₀ (density-fitted, by analytic continuation), and with no level moved. Each estimates a band of the photoelectron spectrum, without spin–orbit coupling, though beyond about 20 eV a real band often breaks up into satellites. Levels that DFT puts deeper than 40 eV only keep DFT's energies, and are marked so. A level's make-up is Löwdin's, in the free atoms' orbitals. Each spin has levels of its own, which only roughly stand for the ion's multiplets.", "dipole_and_polarisability": "ωB97M-V without its VV10 term, in PySCF, with all electrons in x2c-TZVPPall and diffuse functions. The polarisability is the electronic part alone, from the dipole in small static fields."}, "checks_against_measurements": ["On 1 measured peak cross section of a transition metal's compound, BEB on Hartree–Fock's levels is off by 0.30 Å² (2.0%), but that is too few to judge. BEB on G₀W₀'s levels is off by 9.7%.", "The rates, and the cross sections away from the peak, aren't checked.", "On 23 measured first photoelectron bands of transition metals' compounds (mostly closed shells), G₀W₀ is off by a mean of 0.25 eV (2.6%) and at most 0.7 eV, which passes the limit of 5% that was set beforehand. Their deeper levels aren't checked.", "On 16 measured polarisabilities (of hydrides, halides, three metallocenes and OsO4), ωB97M-V is off by a mean of 0.31 Å³ (3.6%), which passes the limit of 6% that was set beforehand, as do its trends. It had no case like this one, so this counts as unchecked."], "vertical_ionisation_energy_eV": {"ωB97M-V": 6.48, "PBE0-D3(BJ)": 6.48, "r²SCAN-D4": 6.48, "B2GP-PLYP-D3(BJ)": 6.5, "CCSD(T)": 6.56}, "Hartree–Fock_orbitals_[binding_eV,kinetic_eV,electrons]": [[7.5, 25.7, 1, "moved to the ionisation energy"], [10.3, 32.7, 4], [10.8, 28.3, 2], [14.3, 24.8, 8], [14.6, 24.0, 4], [24.3, 32.8, 6], [40.2, 41.0, 3], [41.2, 40.6, 3], [68.1, 27.7, 2], [304.2, 435.9, 6]], "BEB_cross_section_Å²": {"8 eV": 0.329, "10 eV": 0.731, "12 eV": 1.61, "15 eV": 3.26, "20 eV": 6.78, "30 eV": 11.1, "50 eV": 14.3, "70 eV": 14.7, "100 eV": 14.1, "200 eV": 10.9, "500 eV": 6.26, "1000 eV": 3.77}, "its_peak": {"eV": 67, "Å²": 14.7}, "BEB_rate_coefficient_for_Maxwellian_electrons_m³_per_s": {"kT = 2 eV": {"value": 1.1e-15, "with_the_methods'_highest_and_lowest_ionisation_energies": [1e-15, 1.1e-15]}, "kT = 3 eV": {"value": 5.6e-15, "with_the_methods'_highest_and_lowest_ionisation_energies": [5.4e-15, 5.6e-15]}, "kT = 5 eV": {"value": 2.7e-14, "with_the_methods'_highest_and_lowest_ionisation_energies": [2.7e-14, 2.7e-14]}, "kT = 10 eV": {"value": 1.2e-13, "with_the_methods'_highest_and_lowest_ionisation_energies": [1.2e-13, 1.2e-13]}}, "on_G₀W₀'s_levels": {"G₀W₀_levels_[binding_eV,kinetic_eV,electrons,make-up]": [[6.6, 26.5, 1, "68% Zr 4d, 26% Zr 5s"], [9.4, 33.8, 4, "66% C 2p, 22% Zr 4d"], [10.0, 28.5, 2, "72% C 2p"], [13.5, 25.4, 8, "57% C 2p, 38% H 1s"], [13.7, 24.5, 4, "56% C 2p, 36% H 1s"], [21.3, 33.6, 6, "51% C 2s, 41% H 1s"], [36.1, 40.7, 5, "97% Zr 4p"], [36.6, 40.7, 1, "99% Zr 4p"], [60.1, 27.8, 2, "96% Zr 4s", "DFT's"], [278.4, 435.5, 6, "99% C 1s", "DFT's"]], "BEB_cross_section_Å²": {"8 eV": 0.299, "10 eV": 0.862, "12 eV": 2.07, "15 eV": 4.24, "20 eV": 8.06, "30 eV": 12.8, "50 eV": 16.1, "70 eV": 16.5, "100 eV": 15.6, "200 eV": 12.0, "500 eV": 6.86, "1000 eV": 4.12}, "its_peak": {"eV": 65, "Å²": 16.5}, "BEB_rate_coefficient_for_Maxwellian_electrons_m³_per_s": {"kT = 2 eV": 1.2e-15, "kT = 3 eV": 6.7e-15, "kT = 5 eV": 3.3e-14, "kT = 10 eV": 1.4e-13}, "agreement": "Its first level, at 6.56 eV, is 1% above ωB97M-V's vertical ionisation energy. Its peak is 12% above that on Hartree–Fock's levels, and its rate at kT = 3 eV is 20% above theirs."}, "in_ωB97M-V": {"dipole_moment_D": 0.95, "mean_polarisability_Å³": 14.9}, "atoms_in_ωB97X-D3(BJ)_Å": "Zr 0.000 0.000 0.000; C -1.835 -0.742 0.989; H -1.722 -1.756 1.415; H -2.636 -0.797 0.221; H -2.198 -0.075 1.792; C 0.638 2.023 0.630; H 0.042 2.427 1.469; H 0.496 2.708 -0.233; H 1.704 2.075 0.916; C 1.637 -1.481 -0.154; H 1.424 -2.424 0.383; H 1.764 -1.736 -1.228; H 2.608 -1.097 0.208", "run_times": ["ωB97X-D3(BJ) relaxations of a neutral species, with its vibrations, and its single points in four functionals and with spin–orbit coupling, and its ions at that structure, its Hartree–Fock orbitals and its dipole in small fields, in PySCF (13 atoms): 880 s on 4 vCPUs (Intel Xeon).", "ωB97X-D3(BJ) single points of a neutral and its cation, with the neutral's Hartree–Fock orbitals and G0W0 levels, in PySCF (13 atoms): 71 s on 4 vCPUs (Intel Xeon)."]}